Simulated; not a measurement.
{"formula": "Rh2ZnB2", "space_group": "I4/mmm", "property": "plasma frequency and Fermi velocity", "method": {"name": "r²SCAN", "program": "The DFT code and BoltzTraP2 26.3.1", "known_error": "In our tests on 28 metals, its plasma frequencies missed the measured ones by 13% in the median and were mostly too high, most of all in the magnets Fe and FeSn, at 1.7 and 2.6 times the measured."}, "notes": ["BoltzTraP2 interpolated the bands from 6664 irreducible k-points. The sums over the Fermi surface are at 300 K, without spin–orbit coupling. The plasma frequency is Drude's, unscreened. All electrons are taken to have one mean free path λ, which isn't calculated. Correlations that make electrons heavier are left out."], "values": {"plasma_frequency_eV": 3.52, "rms_fermi_velocity_1e5_m_per_s": 4.69, "resistivity_times_mean_free_path_1e-16_ohm_m2": 20.2, "lowest_plasma_frequency_eV": 2.02, "highest_plasma_frequency_eV": 4.07, "resistivity_times_mean_free_path_along_best_axis_1e-16_ohm_m2": 15.5, "resistivity_times_mean_free_path_along_worst_axis_1e-16_ohm_m2": 50.8}, "structure": {"cell": {"a": 2.931, "c": 12.64}, "sites": [["Rh", "4e", 0, 0, 0.3728], ["Zn", "2a", 0, 0, 0], ["B", "4d", 0, 0.5, 0.25]], "relaxed_in": "r²SCAN", "starting_structure": "a calculated one from the Open Quantum Materials Database"}, "ground_state": {"method": "r²SCAN", "program": "dft", "energy_above_hull_meV_per_atom": 36, "magnetic_order": "none"}, "notes_on_the_results": {"notes": ["The plasma frequency is 4.07 eV in the ab plane and 2.02 along c, with a root mean square of 3.52. On their own k-mesh, these sums have 0.23 states per eV and atom at the Fermi level.", "The resistivity times λ is 15.5 × 10⁻¹⁶ Ω m² in the ab plane and 50.8 along c, with a harmonic mean of 20.2."]}, "run_times": {"this_property": ["r²SCAN single point with band energies, 6 runs (5 atoms, 800 k-points): from 8 s (bands at 157 k-points) to 16 s (bands at 320 k-points) on 4 vCPUs (AMD EPYC), summing to 67 s.", "r²SCAN single point with band energies, 5 runs (5 atoms, 800 k-points): from 6 s (bands at 918 k-points) to 13 s (bands at 2,221 k-points) on 16 vCPUs (AMD EPYC), summing to 51 s.", "BoltzTraP2, band interpolation and Boltzmann transport, 4 runs (5 atoms, 2 bands): from 7 s (157 irreducible k-points) to 36 s (2,208 irreducible k-points) on 4 vCPUs (AMD EPYC), summing to 60 s.", "BoltzTraP2, band interpolation and Boltzmann transport (5 atoms, 2 bands, 6,664 irreducible k-points): 4.5 min on 32 vCPUs (AMD EPYC).", "Together these used 2.8 vCPU-hours."]}}